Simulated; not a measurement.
{"formula": "Cs2S5O16", "space_group": "P2_1", "property": "orbital make-up of the electronic states", "method": {"name": "r²SCAN, with Löwdin's projections of the states", "program": "our DFT code", "known_error": "In our tests on 61 crystals, our DFT code and VASP agreed within 0.05 eV on a centre and 1 point on a share nine times in ten, but another choice of orbitals often changes a share by 10 to 60% of itself, and typically moves a centre by 0.1 eV, or by 0.3 for an early metal's d and 0.7 for a metal's p."}, "notes": ["Our DFT code projects the states on free atoms' orbitals, made orthogonal by Löwdin's method, and our own script averages over energy, so counts and shares are approximate.", "A shell's centre is the mean energy of the middle 80% of its filled states, over all its element's atoms, and its marks are the means around their 10% and 90% points. Its count includes its share of the bonds, so a formally empty shell has one too.", "What a shell has below the lowest energy that is counted, as in the 2s bands of N, O and F, is left out, so its count can be short.", "Energies are from the valence-band top, and states are counted down to −12 eV, or −17 for Cs 5p. A shell may have gaps between its marks, so its centre is a mean and needn't be a level. Weight in a distant band can pull a mark far out, and the centre too.", "The shares of the highest filled and the lowest empty state are means over any states that are degenerate with them. Those within 0.3 eV can differ, since a flatter band nearby can outweigh that state.", "The empty d shell of Cs isn't projected on, so the other atoms' shares take in part of that weight.", "These states are calculated without spin–orbit coupling, which would split Cs 5p.", "The remaining notes are on the crystal's structure and ground state.", "The gap in r²SCAN is typically 20 to 30% too narrow, by our tests."], "caution": "Some of these results are doubtful; see the notes after them.", "values": {"filled_shells": {"Cs 5p": {"electrons_per_atom": 6.0, "centre_eV": -5.06, "lower_mark_eV": -5.7, "upper_mark_eV": -4.2}, "S 3p": {"electrons_per_atom": 1.4, "centre_eV": -6.07, "lower_mark_eV": -9.8, "upper_mark_eV": -3.3}, "O 2p": {"electrons_per_atom": 4.7, "centre_eV": -2.94, "lower_mark_eV": -6.7, "upper_mark_eV": -0.8}}, "shares_within_0.3_eV_of_the_valence_band_top_percent": {"O 2p": 99, "the rest": 1}, "shares_within_0.3_eV_of_the_conduction_band_bottom_percent": {"O 2p": 37, "S 3p": 21, "the rest": 42}, "shares_of_the_highest_filled_state_percent": {"O 2p": 99, "the rest": 1}, "shares_of_the_lowest_empty_state_percent": {"O 2p": 27, "S 3p": 12, "the rest": 61}}, "structure": {"cell": {"a": 9.038, "b": 8.747, "c": 9.88, "beta": 101.46}, "sites": [["Cs", "2a", 0.1172, 0, 0.3548], ["Cs", "2a", 0.3604, 0.2471, 0.8982], ["S", "2a", -0.0007, 1.0005, 0.7232], ["S", "2a", 0.123, 0.8064, 0.9842], ["S", "2a", 0.3048, 0.4397, 0.2325], ["S", "2a", 0.3426, 0.6396, 0.713], ["S", "2a", 0.4716, 0.6301, 0.4467], ["O", "2a", 0.0051, 0.3378, 0.9546], ["O", "2a", 0.0327, 0.3676, 0.3604], ["O", "2a", 0.0329, 0.1414, 0.663], ["O", "2a", 0.1124, 0.6804, 0.8904], ["O", "2a", 0.1093, 0.9781, 0.8573], ["O", "2a", 0.1575, 0.5433, 0.2159], ["O", "2a", 0.2284, 0.5346, 0.6487], ["O", "2a", 0.266, 0.2826, 0.2169], ["O", "2a", 0.2685, 0.8497, 0.0605], ["O", "2a", 0.3219, 0.7992, 0.6871], ["O", "2a", 0.3647, 0.7471, 0.3983], ["O", "2a", 0.3809, 0.4619, 0.3889], ["O", "2a", 0.3912, 0.5106, 0.1444], ["O", "2a", 0.3888, 0.1261, 0.5997], ["O", "2a", 0.4396, 0.5916, 0.8385], ["O", "2a", 0.4955, 0.5958, 0.5969]], "relaxed_in": "r²SCAN", "starting_structure": "a calculated one from the Materials Cloud three-dimensional crystals database, as copied in the data set Massive Atomic Diversity"}, "ground_state": {"method": "r²SCAN", "program": "our DFT code", "energy_above_hull_meV_per_atom": 0, "magnetic_order": "none"}, "notes_on_the_results": {"notes": ["The highest energy at which Cs 5p holds most of the states is −5.04 eV, with no empty range between that and the next filled states.", "The rest of the states lies in shells that aren't named, such as most elements' outer s, or in no orbital, as between the atoms. At the conduction-band bottom it is so large that the named shells are a poor description. Most metals' empty p shells aren't projected on, so their neighbours' counts and shares take in part of that weight."]}, "run_times": {"this_property": ["Our DFT code, r²SCAN single point with density of states (46 atoms, 3×3×3 k-mesh, 294-point k-mesh for the density of states): 3.7 min on 16 vCPUs (AMD EPYC)."]}}